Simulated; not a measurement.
{"formula": "CaLaFe2Ge4", "space_group": "P1", "property": "plasma frequency and Fermi velocity", "method": {"name": "r²SCAN", "program": "The DFT code and BoltzTraP2 26.3.1", "known_error": "In our tests on 28 metals, its plasma frequencies missed the measured ones by 13% in the median and were mostly too high, most of all in the magnets Fe and FeSn, at 1.7 and 2.6 times the measured."}, "notes": ["BoltzTraP2 interpolated the bands from 2867 irreducible k-points. The sums over the Fermi surface are at 300 K, without spin–orbit coupling. The plasma frequency is Drude's, unscreened. All electrons are taken to have one mean free path λ, which isn't calculated. Correlations that make electrons heavier are left out.", "These are the figures of the magnetic order that is given, and can change much with that order.", "The remaining notes are on the crystal's structure and ground state.", "r²SCAN puts the magnetic metals Cr, Fe and Co too low in energy beside many of their compounds, so one that has been made can seem unstable, most of all where that element is among its competing phases.", "r²SCAN can give a metal moments that are too large, or that the real one lacks, and can choose the wrong order."], "caution": "The crystal's structure or ground state is in some doubt; see the notes after the results.", "values": {"plasma_frequency_eV": 1.55, "rms_fermi_velocity_1e5_m_per_s": 2.05, "resistivity_times_mean_free_path_1e-16_ohm_m2": 45.8, "lowest_plasma_frequency_eV": 1.26, "highest_plasma_frequency_eV": 1.77, "resistivity_times_mean_free_path_along_best_axis_1e-16_ohm_m2": 36.9, "resistivity_times_mean_free_path_along_worst_axis_1e-16_ohm_m2": 67.8}, "structure": {"cell": {"a": 4.284, "b": 4.479, "c": 8.519, "alpha": 75.9, "beta": 89.76, "gamma": 89.16}, "sites": [["Ca", "1a", 0, 0, 0], ["La", "1a", 0.4983, 0.7873, 0.4117], ["Fe", "1a", 0.0309, 0.2671, 0.5864], ["Fe", "1a", 0.4735, 0.5371, 0.8281], ["Ge", "1a", 0.0061, 0.3508, 0.2974], ["Ge", "1a", 0.4927, 0.4349, 0.1153], ["Ge", "1a", 0.5245, 0.1064, 0.7074], ["Ge", "1a", 0.9779, 0.693, 0.7079]], "relaxed_in": "r²SCAN", "starting_structure": "a calculated one from the Open Quantum Materials Database"}, "ground_state": {"method": "r²SCAN", "program": "dft", "energy_above_hull_meV_per_atom": 84, "magnetic_order": "antiferromagnetic"}, "notes_on_the_results": {"notes": ["The plasma frequency is 1.77 eV at 13° from [01−1], 1.58 at 13° from the normal to the bc plane and 1.26 at 19° from b, with a root mean square of 1.55. On their own k-mesh, these sums have 0.43 states per eV and atom at the Fermi level.", "The resistivity times λ is 36.9 × 10⁻¹⁶ Ω m² at 8° from [11−1], 42.2 at 21° from the normal to the bc plane and 67.8 at 22° from b, with a harmonic mean of 45.8.", "The remaining notes are on the crystal's structure and ground state.", "The crystal's relaxation began in space group Amm2 with 8 atoms in the primitive cell, and didn't keep that symmetry.", "Against the structure on which the magnetic orders were first compared, the lowest one's relaxation strains the crystal by up to 2.5% and shifts atoms by up to 0.30 Å."]}, "run_times": {"this_property": ["r²SCAN single point with band energies, 12 runs (16 atoms, 320 k-points, spin-polarised): from 1.9 min (bands at 573 k-points) to 7.1 min (bands at 482 k-points) on 16 vCPUs, summing to 48 min.", "BoltzTraP2, band interpolation and Boltzmann transport, 4 runs (16 atoms, 12 bands): from 3 s (122 irreducible k-points) to 43 s (2,867 irreducible k-points) on 4 vCPUs (AMD EPYC), summing to 55 s.", "Together these used 13 vCPU-hours."]}}